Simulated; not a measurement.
{"formula": "ThOs2Si2", "space_group": "I4/mmm", "property": "electron–phonon coupling and superconductivity", "method": {"name": "An attempt at harmonic phonons and their coupling to the electrons by linear response in PBEsol, with spin–orbit coupling, and then at the isotropic Eliashberg equations, with an assumed μ* of 0.13, the conventional value (arXiv:cond-mat/9604124), which we take at the phonons' root mean square energy", "program": "dft"}, "notes": ["The second relaxation has no spin–orbit coupling.", "It's in PBEsol since we don't run r²SCAN's linear response with spin–orbit coupling."], "caution": "Some of these results are doubtful; see the notes after them.", "values": {"electron_phonon_coupling_lambda": null, "superconducting_temperature_K": null}, "structure": {"cell": {"a": 4.224, "c": 9.762}, "sites": [["Th", "2a", 0, 0, 0], ["Os", "4d", 0, 0.5, 0.25], ["Si", "4e", 0, 0, 0.3677]], "relaxed_in": "r²SCAN", "starting_structure": "a calculated one from the Materials Project"}, "ground_state": {"method": "r²SCAN", "program": "dft", "energy_above_hull_meV_per_atom": 0, "magnetic_order": "none"}, "notes_on_the_results": {"notes": ["No value is given. Its Fermi surface has features that are too fine for the mesh. There were 2 runs, in which the phonons' mesh, the k-points and the Fermi surface's mesh stood for supercells of the following widths. At 12, 36 and 95 Å, the Fermi surface wasn't well resolved, and λ was 0.40. At 12, 36 and 142 Å, the same happened. No larger mesh was tried, by our limits on a calculation's memory and time.", "The run's numbers follow all the same. They may be far off.", "The DFT code relaxed the crystal again in PBEsol, where its volume is 2.0% smaller. Linear response gave its harmonic phonons and their coupling to the electrons, with spin–orbit coupling, on a mesh that stands for a supercell 12 Å wide. The electrons' smearing of 0.4 eV, with which the phonons were calculated, can hide a weak charge-density wave. For the sums over the Fermi surface, the phonons and their coupling were interpolated onto a much denser mesh.", "Coupling: λ = 0.40, with 0.59 states per eV per atom at PBEsol's Fermi level. The density of states is averaged over much less than 0.1 eV, and a mean over that range differs from it. The phonons that couple have a logarithmic mean of 15.7 meV and a root mean square of 23.0 meV, so λ⟨ω²⟩ = 211 meV². That product goes inversely as the mass of the atoms that move, so it weighs light atoms most, and compares the strength of scattering only between crystals of like masses. The highest phonon is 50.6 meV.", "Phonons under 13.3 meV give half of λ. By wavevector, the 38% of the zone that couples most strongly gives half. The three lowest of the 15 branches give 35%. By the atoms that move, Th gives 0.13, Os gives 0.19 and Si gives 0.08.", "Transition: the isotropic Eliashberg equations give 0.28 K with an assumed repulsion of μ* = 0.13 at the phonons' root mean square energy, 0.65 K with 0.10 and none down to 0.1 K with 0.16. McMillan's formula gives 0.32 K, and Allen and Dynes's 0.33 K.", "The anisotropic equations, which let the gap vary over the Fermi surface as it can in a clean crystal, and follow the density of states away from the Fermi level, give 0.36 K. At a quarter of that temperature, the middle 90% of the states at the Fermi level have gaps of 0.036 to 0.061 meV, a spread of 48% of their mean. With a transition under 1 K, that spread is unsure, and isn't among the values.", "The coupling makes the electrons 1 + λ = 1.40 times as heavy, and with that their heat capacity over the temperature is γ = 9.73 mJ/(mol K²) per formula unit. The bands alone give a plasma energy of E = 3.9 eV and a Fermi speed of v = 0.42 × 10⁶ m/s, in the mean over directions. Without defects, the London penetration depth is then ħc√(1 + λ)/E = 59 nm. Mitrović's fit gives a superconducting gap of Δ = 0.0426 meV for the isotropic transition, and so a coherence length of ħv/(πΔ(1 + λ)) = 1460 nm.", "With an eighth of the points on the mesh for the Fermi surface, λ comes out within 1%, and the transition within 0.1 K. The density of states on the mesh for the Fermi surface is 14% above the converged one, so λ is probably about as much too high. The figure that is given for the states at the Fermi level is the converged one, and not the mesh's. These numbers are from the run at 12, 36 and 142 Å. At q = (0.5, 0, 0.5) in the reciprocal axes of the cell that is given, where a distortion would double the primitive cell, the phonons are merely interpolated, so an instability there could be missed."], "on_the_method": {"known_error": "In our tests on 11 heavy superconductors it gave 0.4 to 3.4 times the measured transition temperatures, and typically 0.8 times. Those runs had passed the checks that this one failed."}}, "run_times": {"this_property": ["PBEsol single point, 2 runs (5 atoms): 6 s (128 k-points) and 16 s (1,125 k-points) on 4 vCPUs (Intel Xeon).", "PBEsol relaxation (5 atoms, 512 k-points, 6 steps): 10 s on 4 vCPUs (Intel Xeon).", "PBEsol+SOC DFPT electron–phonon coupling with its ground state, Boltzmann resistivity and Eliashberg equations, 2 runs (5 atoms, 432 k-points, 16-point q-mesh): 2.6 h (27,648-point fine k- and q-mesh) and 2.6 h (8,192-point fine k- and q-mesh) on 60 vCPUs (Intel Xeon).", "Together these used 313 vCPU-hours."]}}